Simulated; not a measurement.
{"material": "amorphous SiO₂/largely crystalline HfO₂ with an oxide layer of 50% Lu and 50% Mg", "family": "dipole layers between amorphous silica and largely crystalline hafnia", "design": {"dopant": "Mg", "codopant": "Lu", "share": 50}, "added_cations_1e14_per_cm2": {"Lu": 3.63, "Mg": 3.63}, "method": "Learned potentials made this structure. NEP89 quenched the two films, and PET-MAD relaxed them, and then, with every mass set to 25 u, melted the middle of the stack at 5000 K, held it at 3200 K for 4.5 ps, cooled it to 1400 K in 9 ps and then to 100 K, and relaxed it. r²SCAN at 500 eV (PAW, Γ point, dipole correction) then relaxed it for up to 12 steps, towards 0.12 eV/Å. Atoms tagged 0 stayed where the potentials put them, and those tagged 2 moved as one body. The undoped stacks' and crystalline oxides' values were calculated beforehand in the DFT code, with the same PAW files. A threshold shift is the vacuum step of a blank, which is the same stack with a layer of HfO₂, less this stack's.", "check_against_measurements": "This method missed its check: for six elements, differences between mean shifts were 0.32 V off, where 0.25 was allowed and predicting no change gives 0.44. That supports a large change's direction, and not its size. The other quantities are unchecked. No measured shift was compared for Lu.", "limits": "There is no silicon channel, gate metal or fixed charge, and the layer was put at the interface by hand. The potentials have no explicit long-range electrostatics. PET-MAD's energies favour large dipoles more than r²SCAN's do, so it probably exaggerates differences between layers. The slab's free faces can set its gap. The melt's height is fixed by an assumed volume for each oxide, which the added thickness mostly repeats.", "note": "This is one small glass. Its step scatters from glass to glass by 0.6 to 1.2 V, depending on the layer, so only the mean of many is a prediction. A state's shares are as the DFT code divides it among the atoms, and another division would give other shares.", "zero_of_the_shifts": "The blank only adds HfO₂ to HfO₂, which should shift nothing, yet its vacuum step lies 0.26 ± 0.05 V from that of the stack with no layer, for an unknown cause. So the zero of these shifts is unsure by about that much, and those from the blank were mostly more negative than the measured ones.", "threshold_shift_of_all_cells_V": {"mean": -0.289, "standard_error": 0.077, "cells": 128, "mean_from_the_stack_with_no_layer": -0.025}, "r2SCAN": {"vacuum_step_hafnia_less_silica_eV": -0.769, "slab_gap_eV": 4.516, "highest_filled_state_shares": {"O": 0.96, "Si": 0.0, "Hf": 0.04, "Mg": 0.0, "Lu": 0.01}, "lowest_empty_state_shares": {"O": 0.4, "Si": 0.0, "Hf": 0.6, "Mg": 0.0, "Lu": 0.0}, "threshold_shift_V": -0.853, "largest_force_left_eV_per_angstrom": 0.1, "dopants": {"Lu": {"effective_coordination_number": 5.18, "oxygen_bond_angstrom": 2.196, "share_of_its_oxygens_on_Si": 0.47, "share_of_its_oxygens_on_Hf": 0.58}, "Mg": {"effective_coordination_number": 4.34, "oxygen_bond_angstrom": 2.016, "share_of_its_oxygens_on_Si": 0.28, "share_of_its_oxygens_on_Hf": 0.78}}, "Si_O_Si_bridges": 43, "oxygens_on_one_Si": 10, "O_O_bonds": 0}, "structure_from_the_learned_potentials": {"cell_angstrom": [10.5, 10.5, 28.0], "elements": "O Si O Si O O O Si Si Si Si O O O O O O O Si O O O O O O O O Si Si O O O Si Si Si Si O O O O O Si O Si Si O O Si O O O Si Si Si O O Si O O O O O O O O O O Si Si O O Si O O O O Hf O Hf O Hf O O O O O O O Hf O O O O Hf O Hf Hf Hf Hf Hf O O O O O O O O Hf Hf O O O O O O O O Hf Hf O O Hf O Hf O O Hf O Hf O Hf O O Hf O Hf O Hf Hf O Hf O O O Mg O Lu O Mg O Mg Lu O Lu Mg Lu O O O O O", "tags": "111000110111011110001100110111010010110011110001111000000001000001000001122112111111121221121221221122221211112111222112122222222112112122121122111111111111111111", "positions_angstrom": [[8.615, 5.954, 12.082], [2.97, 1.794, 12.283], [7.189, 2.123, 10.355], [8.991, 2.382, 6.396], [5.299, 9.043, 7.296], [9.316, 6.219, 5.311], [10.2, 1.518, 14.255], [10.362, 10.351, 10.373], [4.609, 7.704, 7.879], [0.855, 5.497, 10.147], [7.536, 2.545, 11.884], [1.3, 2.265, 12.338], [9.418, 9.768, 7.658], [10.096, 4.558, 13.886], [7.209, 5.431, 9.949], [1.831, 6.783, 9.867], [3.996, 5.34, 9.819], [3.86, 3.095, 8.184], [1.38, 1.75, 6.756], [6.755, 5.609, 5.303], [3.189, 0.439, 13.065], [4.392, 7.8, 9.481], [10.026, 8.776, 5.31], [5.055, 3.831, 6.044], [6.846, 4.059, 12.124], [9.229, 0.786, 9.641], [8.08, 2.36, 7.75], [3.42, 6.827, 10.368], [9.982, 5.839, 12.917], [1.05, 9.68, 14.93], [10.437, 7.407, 7.508], [9.165, 2.576, 12.055], [5.292, 5.45, 5.977], [2.692, 6.386, 6.328], [2.632, 0.874, 9.458], [8.342, 5.941, 8.936], [3.357, 7.26, 11.909], [9.85, 5.61, 9.554], [0.071, 2.704, 6.669], [8.96, 0.892, 5.692], [1.721, 4.215, 9.605], [10.34, 1.614, 12.637], [0.699, 5.459, 11.806], [10.308, 0.182, 15.256], [9.948, 10.167, 6.16], [8.339, 5.241, 7.496], [8.464, 3.611, 5.478], [7.792, 1.353, 9.033], [8.831, 9.973, 15.119], [10.191, 0.141, 11.97], [1.458, 10.457, 10.125], [4.161, 2.634, 6.662], [5.199, 0.071, 7.811], [8.218, 5.172, 5.877], [0.951, 0.298, 6.157], [2.693, 2.35, 5.99], [10.4, 7.28, 5.877], [2.547, 5.174, 7.421], [3.906, 0.121, 8.789], [10.086, 8.803, 9.987], [8.208, 7.57, 8.777], [5.4, 6.366, 7.344], [3.919, 6.022, 5.293], [6.625, 0.3, 8.518], [1.715, 1.569, 8.319], [3.232, 1.759, 10.672], [4.995, 1.237, 6.685], [9.597, 8.398, 8.508], [3.162, 4.442, 8.748], [3.12, 7.67, 7.222], [1.366, 6.71, 5.476], [7.152, 5.602, 11.563], [8.344, 9.678, 18.478], [1.837, 9.503, 22.702], [1.838, 6.005, 22.707], [10.267, 6.01, 19.014], [1.521, 3.027, 17.169], [1.835, 2.502, 22.703], [6.896, 0.651, 15.032], [2.516, 4.741, 17.562], [4.316, 0.597, 18.213], [5.142, 5.805, 14.676], [3.057, 2.266, 18.294], [5.173, 4.49, 16.908], [2.983, 9.647, 18.823], [4.242, 4.255, 20.693], [5.284, 7.498, 16.955], [9.491, 4.261, 20.692], [2.988, 7.754, 22.278], [5.471, 9.403, 19.038], [2.028, 2.968, 15.335], [9.495, 7.753, 20.693], [5.573, 2.182, 15.446], [2.984, 0.753, 22.275], [6.763, 0.756, 20.89], [5.594, 7.634, 13.814], [0.402, 9.503, 21.173], [5.652, 6.005, 21.177], [4.148, 7.868, 18.638], [9.513, 7.883, 18.476], [9.488, 0.76, 20.69], [1.517, 4.255, 20.888], [9.528, 9.507, 22.641], [9.526, 2.507, 22.643], [4.909, 5.995, 19.123], [9.53, 6.005, 22.649], [6.09, 0.276, 16.916], [8.19, 2.364, 18.591], [1.641, 9.399, 17.252], [9.354, 4.199, 18.595], [6.767, 4.256, 20.887], [10.215, 3.932, 16.82], [0.256, 2.547, 19.011], [5.823, 9.659, 14.182], [4.238, 0.754, 20.693], [7.089, 6.004, 22.706], [4.279, 9.506, 22.651], [2.58, 7.608, 17.376], [6.754, 2.907, 17.111], [8.234, 0.755, 22.275], [0.339, 9.549, 18.989], [4.279, 6.002, 22.646], [8.238, 7.754, 22.277], [1.522, 7.754, 20.887], [2.984, 4.252, 22.277], [7.086, 2.507, 22.704], [6.769, 7.753, 20.889], [5.648, 2.506, 21.177], [7.088, 9.503, 22.703], [9.426, 0.806, 18.565], [7.933, 7.341, 17.382], [5.65, 9.504, 21.178], [7.318, 4.309, 15.312], [3.251, 0.064, 16.539], [0.399, 2.505, 21.174], [10.481, 8.161, 16.781], [8.236, 4.255, 22.276], [1.513, 0.754, 20.886], [6.701, 6.004, 16.386], [0.401, 6.006, 21.177], [8.181, 1.922, 16.019], [4.142, 4.119, 18.588], [4.244, 7.76, 20.696], [4.276, 2.504, 22.645], [3.665, 3.14, 12.912], [6.754, 9.01, 17.58], [2.146, 5.999, 14.398], [5.571, 3.714, 14.041], [0.194, 0.719, 16.805], [9.149, 3.478, 15.213], [7.31, 7.28, 14.83], [3.854, 10.185, 14.709], [3.438, 6.216, 15.993], [7.584, 4.717, 17.829], [1.775, 4.106, 13.666], [9.192, 7.986, 15.186], [1.952, 7.863, 13.45], [6.904, 1.796, 13.162], [5.498, 2.501, 18.821], [10.282, 7.26, 13.623], [3.702, 8.161, 14.592], [6.11, 6.667, 12.111]]}, "structure_after_r2SCAN": {"cell_angstrom": [10.5, 10.5, 28.0], "elements": "O Si O Si O O O Si Si Si Si O O O O O O O Si O O O O O O O O Si Si O O O Si Si Si Si O O O O O Si O Si Si O O Si O O O Si Si Si O O Si O O O O O O O O O O Si Si O O Si O O O O Hf O Hf O Hf O O O O O O O Hf O O O O Hf O Hf Hf Hf Hf Hf O O O O O O O O Hf Hf O O O O O O O O Hf Hf O O Hf O Hf O O Hf O Hf O Hf O O Hf O Hf O Hf Hf O Hf O O O Mg O Lu O Mg O Mg Lu O Lu Mg Lu O O O O O", "tags": "111000110111011110001100110111010010110011110001111000000001000001000001122112111111121221121221221122221211112111222112122222222112112122121122111111111111111111", "positions_angstrom": [[8.559, 5.852, 12.024], [2.909, 1.734, 12.24], [7.153, 2.102, 10.308], [8.991, 2.382, 6.396], [5.299, 9.043, 7.296], [9.316, 6.219, 5.311], [10.122, 1.421, 14.194], [10.353, 10.331, 10.344], [4.609, 7.704, 7.879], [0.855, 5.491, 10.136], [7.486, 2.487, 11.841], [1.238, 2.203, 12.267], [9.418, 9.768, 7.658], [10.031, 4.442, 13.814], [7.197, 5.358, 9.885], [1.844, 6.778, 9.902], [4.002, 5.328, 9.822], [3.86, 3.095, 8.184], [1.38, 1.75, 6.756], [6.755, 5.609, 5.303], [3.127, 0.376, 12.994], [4.39, 7.794, 9.477], [10.026, 8.776, 5.31], [5.055, 3.831, 6.044], [6.774, 3.982, 12.07], [9.226, 0.774, 9.618], [8.08, 2.36, 7.75], [3.442, 6.814, 10.385], [9.905, 5.741, 12.871], [0.968, 9.562, 14.753], [10.437, 7.407, 7.508], [9.112, 2.522, 12.01], [5.292, 5.45, 5.977], [2.692, 6.386, 6.328], [2.622, 0.854, 9.446], [8.342, 5.941, 8.936], [3.401, 7.246, 11.929], [9.86, 5.625, 9.529], [0.071, 2.704, 6.669], [8.96, 0.892, 5.692], [1.72, 4.212, 9.592], [10.283, 1.556, 12.587], [0.66, 5.421, 11.782], [10.228, 0.037, 15.135], [9.948, 10.167, 6.16], [8.339, 5.241, 7.496], [8.464, 3.611, 5.478], [7.792, 1.342, 9.016], [8.751, 9.836, 14.986], [10.149, 0.079, 11.936], [1.449, 10.431, 10.095], [4.161, 2.634, 6.662], [5.199, 0.071, 7.811], [8.218, 5.172, 5.877], [0.951, 0.298, 6.157], [2.693, 2.35, 5.99], [10.4, 7.28, 5.877], [2.547, 5.174, 7.421], [3.906, 0.121, 8.789], [10.095, 8.777, 9.981], [8.208, 7.57, 8.777], [5.4, 6.366, 7.344], [3.919, 6.022, 5.293], [6.625, 0.3, 8.518], [1.715, 1.569, 8.319], [3.214, 1.755, 10.638], [4.995, 1.237, 6.685], [9.597, 8.398, 8.508], [3.162, 4.442, 8.748], [3.12, 7.67, 7.222], [1.366, 6.71, 5.476], [7.091, 5.513, 11.497], [8.276, 9.5, 18.325], [1.765, 9.318, 22.556], [1.766, 5.82, 22.561], [10.191, 5.837, 18.862], [1.464, 2.835, 17.054], [1.764, 2.318, 22.557], [6.818, 0.488, 14.907], [2.446, 4.558, 17.453], [4.244, 0.433, 18.09], [5.032, 5.677, 14.545], [2.992, 2.102, 18.191], [5.1, 4.333, 16.755], [2.927, 9.484, 18.704], [4.17, 4.07, 20.547], [5.22, 7.32, 16.832], [9.42, 4.076, 20.546], [2.916, 7.569, 22.132], [5.419, 9.226, 18.897], [1.974, 2.816, 15.22], [9.424, 7.568, 20.548], [5.499, 2.023, 15.345], [2.913, 0.568, 22.13], [6.691, 0.571, 20.744], [5.43, 7.522, 13.673], [0.33, 9.318, 21.027], [5.581, 5.82, 21.032], [4.098, 7.702, 18.509], [9.463, 7.713, 18.321], [9.417, 0.575, 20.544], [1.445, 4.07, 20.742], [9.457, 9.322, 22.495], [9.455, 2.322, 22.497], [4.858, 5.815, 18.976], [9.458, 5.82, 22.503], [5.981, 0.05, 16.739], [8.113, 2.203, 18.468], [1.584, 9.241, 17.152], [9.29, 4.028, 18.452], [6.695, 4.071, 20.741], [10.162, 3.743, 16.69], [0.185, 2.36, 18.869], [5.733, 9.536, 14.012], [4.167, 0.57, 20.547], [7.018, 5.82, 22.56], [4.208, 9.321, 22.505], [2.512, 7.447, 17.279], [6.689, 2.766, 16.992], [8.162, 0.57, 22.129], [0.273, 9.372, 18.853], [4.208, 5.817, 22.5], [8.167, 7.569, 22.131], [1.45, 7.569, 20.741], [2.913, 4.068, 22.131], [7.014, 2.322, 22.558], [6.698, 7.568, 20.743], [5.577, 2.321, 21.031], [7.016, 9.318, 22.558], [9.336, 0.639, 18.428], [7.916, 7.188, 17.157], [5.578, 9.319, 21.032], [7.256, 4.161, 15.164], [3.13, -0.042, 16.437], [0.328, 2.32, 21.028], [10.429, 8.025, 16.635], [8.165, 4.07, 22.13], [1.442, 0.569, 20.74], [6.633, 5.856, 16.217], [0.33, 5.821, 21.031], [8.102, 1.756, 15.917], [4.081, 3.945, 18.451], [4.172, 7.575, 20.55], [4.204, 2.319, 22.499], [3.594, 3.085, 12.856], [6.684, 8.825, 17.427], [2.045, 5.915, 14.348], [5.49, 3.589, 13.966], [0.118, 0.546, 16.681], [9.075, 3.312, 15.101], [7.167, 7.158, 14.664], [3.805, 10.099, 14.63], [3.36, 6.036, 15.93], [7.536, 4.569, 17.673], [1.712, 4.031, 13.61], [9.038, 7.842, 15.114], [1.844, 7.8, 13.437], [6.841, 1.688, 13.07], [5.433, 2.325, 18.674], [10.176, 7.156, 13.586], [3.6, 8.078, 14.556], [6.032, 6.582, 11.971]]}, "run_times": ["melt and quench of 2 cells with the learned potential PET-MAD, 64 runs (162 atoms): 2,270 to 4,951 s each on 4 vCPUs (AMD EPYC, Intel Xeon).", "r²SCAN relaxation, 128 runs (162 atoms): 87 to 965 s each on 16 vCPUs (AMD EPYC, Intel Xeon).", "HSE06 single point, 4 runs (162 atoms): 624 to 1,263 s each on 16 vCPUs (AMD EPYC, Intel Xeon)."]}